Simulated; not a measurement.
{"formula": "Ag2Cd3P10", "space_group": "R3m", "property": "point defect", "of": {"defect": "interstitial H"}, "method": {"name": "DD-RSH-CAM supercell at one k-point, with the atoms held where r²SCAN left them after a search in PBEsol, and corrected for its size", "program": "VASP 6.6.1, with our DFT code for the band gap and the permittivities, our DFT code for the step to the valence-band top, and pydefect 0.10.1 for the correction", "known_error": "This sort of defect wasn't checked systematically, but donors' levels deeper than 0.1 eV were 0.4 eV from measured ones on average, and anion vacancies' 0.2 eV. Any check of this hybrid's levels against measurement, here or in the notes, used r²SCAN's step from the supercell's highest filled level to the valence-band top. None was repeated with the hybrid's own step, which is used here. That step is calculated in our DFT code, and is taken to be the same in VASP."}, "notes": ["Charges from +1 to −1 were calculated, in a supercell of 60 atoms whose images lie 10.8 Å apart. There, at one mean-value k-point, away from Γ, VASP relaxed eleven defect structures with PBEsol, and then, with r²SCAN, the best at each charge that the defect held. A relaxation stops, often at its first step in the second functional, once it is predicted to gain under 4 meV more in the first or 8 meV in the second, and that gain is counted. One that runs out of steps may have up to 50 meV left. The size correction (after Kumagai and Oba) uses a static permittivity of 12.7 to 12.9 by axis.", "Only its likeliest places were calculated, so a lower one may have been missed. Only the nearest neighbours are listed, so longer bonds may be left out.", "The remaining notes are on the crystal's structure and ground state.", "The gap in r²SCAN is typically 20 to 30% too narrow, by our tests."], "values": {"host_band_gap_eV": 1.47, "stable_charges": [1, -1], "transition_levels": [{"charges": "+1/-1", "above_valence_band_eV": 0.99, "below_conduction_band_eV": 0.48}]}, "structure": {"cell": {"a": 7.642, "c": 18.471}, "sites": [["Ag", "3a", 0, 0, 0], ["Ag", "3a", 0, 0, 0.4004], ["Cd", "9b", 0.1288, 0.8712, 0.8713], ["P", "3a", 0, 0, 0.5343], ["P", "9b", 0.1598, 0.8402, 0.7293], ["P", "9b", 0.1773, 0.8227, 0.2408], ["P", "9b", 0.1782, 0.8218, 0.3592]], "relaxed_in": "r²SCAN", "starting_structure": "a guess, made by putting other elements into another crystal's structure, and relaxing or resizing it with learned potentials"}, "ground_state": {"method": "r²SCAN", "program": "our DFT code", "energy_above_hull_meV_per_atom": 0, "magnetic_order": "none"}, "notes_on_the_results": {"notes": ["VASP then ran DD-RSH-CAM on three of the defect's structures and on the perfect cell, with the atoms held. Those are the states that were stable in r²SCAN or might become so, and the hybrid hasn't tested any other charge. The valence-band top is the perfect cell's highest level, moved by DD-RSH-CAM's own step from its k-point to the true top, and the gap of 1.5 eV is DD-RSH-CAM's by our DFT code. The step from the perfect cell's highest filled level to the valence-band top is 0.26 eV, by two DD-RSH-CAM runs in our DFT code on r²SCAN's structures: the perfect supercell at its one k-point, and the crystal's own cell on a k-mesh. Having only one k-point shifts that level, usually downwards through the exact exchange, and counting the step from it cancels that error. DD-RSH-CAM's share of exact exchange falls from 100% at short range to 9% at long range, which is the inverse of the crystal's electronic permittivity, and is half way between at 0.4 Å.", "As the Fermi level rises through the gap, the defect's charge goes from +1 to −1. (+1/−1) lies 0.99 eV above the valence-band top and 0.48 eV below the conduction-band bottom. It takes more than one electron at once (negative U), and there the charge 0 lies 0.45 eV higher by a hydrogen-like estimate.", "Counting from the valence-band top, the study from r²SCAN's energies, in HSE06's gap of 1.5 eV, has (+1/−1) at 1.07 eV. That puts (+1/−1) 0.46 eV below HSE06's conduction-band bottom.", "At a charge of +1, it has 1 P at 1.42 Å. At a charge of −1, it has 1 P at 1.45 Å."]}, "run_times": {"this_property": ["Our DFT code, r²SCAN DFPT permittivity and Born charges with their ground state (15 atoms, 4×4×4 k-mesh, further k-points of its own for the field's response): 2.1 min on 16 vCPUs (Intel Xeon).", "Our DFT code, RPA@r²SCAN dielectric matrix at one q-point with its ground state (15 atoms, 1 k-point, 1,299 empty bands, 150 eV screening cutoff): 19 s on 16 vCPUs (Intel Xeon).", "Our DFT code, DD-RSH-CAM single point (15 atoms, 4×4×4 k-mesh): 3.6 min on 16 vCPUs (Intel Xeon).", "Our DFT code, DD-RSH-CAM's screened stand-in single point with band energies (15 atoms, 4×4×4 k-mesh, bands at 1 k-point): 1.9 min on 16 vCPUs (Intel Xeon).", "Our DFT code, r²SCAN single point (15 atoms, 3×3×3 k-mesh): 4 s on 4 vCPUs (AMD EPYC).", "Our DFT code, HSE06 single point with band energies (15 atoms, 4×4×4 k-mesh, bands at 1 k-point): 99 s on 16 vCPUs (Intel Xeon).", "Our DFT code, r²SCAN single point with band energies (15 atoms, 4×4×4 k-mesh, bands at 4 k-points): 8 s on 4 vCPUs (AMD EPYC).", "Our DFT code, r²SCAN DFPT Γ-point phonons, permittivity and Born charges with their ground state (15 atoms, 4×4×4 k-mesh, further k-points of its own for the field's response): 64 s on 16 vCPUs (Intel Xeon).", "pydefect, finite-size charge corrections, 13 runs: 2 s each on 4 vCPUs, summing to 26 s.", "Our DFT code, DD-RSH-CAM single point of the perfect supercell for the step to the valence-band top (60 atoms, 1 k-point): 34 s on 16 vCPUs (Intel Xeon).", "Our DFT code, DD-RSH-CAM single point with band edges for the step to the valence-band top (15 atoms, 64 k-points): 59 s on 16 vCPUs (Intel Xeon).", "Its runs, timed or not, include those on the perfect crystal, and the semilocal search for the defect's structures."]}}